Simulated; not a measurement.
{"formula": "NaC2O2", "space_group": "P2_1/c", "property": "orbital make-up of the electronic states", "method": {"name": "r²SCAN, with Löwdin's projections of the states", "program": "our DFT code", "known_error": "In our tests on 61 crystals, our DFT code and VASP agreed within 0.05 eV on a centre and 1 point on a share nine times in ten, but another choice of orbitals often changes a share by 10 to 60% of itself, and typically moves a centre by 0.1 eV, or by 0.3 for an early metal's d and 0.7 for a metal's p."}, "notes": ["Our DFT code projects the states on free atoms' orbitals, made orthogonal by Löwdin's method, and our own script averages over energy, so counts and shares are approximate.", "A shell's centre is the mean energy of the middle 80% of its filled states, over all its element's atoms, and its marks are the means around their 10% and 90% points. Its count includes its share of the bonds, so a formally empty shell has one too.", "Energies are from the valence-band top, and states are counted down to −12 eV. A shell may have gaps between its marks, so its centre is a mean and needn't be a level. Weight in a distant band can pull a mark far out, and the centre too.", "The shares of the highest filled and the lowest empty state are means over any states that are degenerate with them. Those within 0.3 eV can differ, since a flatter band nearby can outweigh that state.", "The rest of the states lies in shells that aren't named, such as most elements' outer s, or in no orbital, as between the atoms. Most metals' empty p shells aren't projected on, so their neighbours' counts and shares take in part of that weight.", "The remaining notes are on the crystal's structure and ground state.", "The gap in r²SCAN is typically 20 to 30% too narrow, by our tests."], "caution": "Some of these results are doubtful; see the notes after them.", "values": {"filled_shells": {"C 2p": {"electrons_per_atom": 2.2, "centre_eV": -6.31, "lower_mark_eV": -10.1, "upper_mark_eV": -1.4}, "O 2p": {"electrons_per_atom": 4.8, "centre_eV": -4.4, "lower_mark_eV": -7.8, "upper_mark_eV": -0.9}}, "shares_within_0.3_eV_of_the_valence_band_top_percent": {"O 2p": 71, "C 2p": 25, "the rest": 5}, "shares_within_0.3_eV_of_the_conduction_band_bottom_percent": {"C 2p": 66, "O 2p": 31, "the rest": 4}, "shares_of_the_highest_filled_state_percent": {"O 2p": 73, "C 2p": 24, "the rest": 3}, "shares_of_the_lowest_empty_state_percent": {"C 2p": 65, "O 2p": 31, "the rest": 5}}, "structure": {"cell": {"a": 3.476, "b": 6.79, "c": 10.266, "beta": 91.38}, "sites": [["Na", "4e", 0.2098, 0.0614, 0.3492], ["C", "4e", 0.3884, 0.6418, 0.4999], ["C", "4e", 0.4009, 0.0193, 0.9047], ["O", "4e", 0.2595, 0.6865, 0.0048], ["O", "4e", 0.2846, 0.0507, 0.79]], "relaxed_in": "r²SCAN", "starting_structure": "a calculated one from the Materials Project"}, "ground_state": {"method": "r²SCAN", "program": "our DFT code", "energy_above_hull_meV_per_atom": 265, "magnetic_order": "none"}, "notes_on_the_results": {"notes": ["What a shell has below the lowest energy that is counted, as in the 2s bands of N, O and F, is left out, so its count can be short. That limit may run through a band here, so the marks and centres of C 2p may depend on it."]}, "run_times": {"this_property": ["Our DFT code, r²SCAN single point with density of states (20 atoms, 84 k-points, 768-point k-mesh for the density of states): 26 s on 16 vCPUs (AMD EPYC)."]}}